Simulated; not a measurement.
{"formula": "MnAsO4", "space_group": "P2_1/c", "property": "band gap", "method": {"name": "HSE06, without phonons or spin–orbit coupling", "program": "dft", "known_error": "In our tests on 44 magnetic insulators of 3d metals, HSE06 missed the measured gap, mostly an edge of absorption, by 0.7 eV on average, and was usually too wide."}, "notes": ["The least direct gap is taken within one spin.", "Excitations within a partly filled d shell can absorb light far below this gap.", "Coordinates of k are in the reciprocal axes of the conventional cell.", "The remaining notes are on the crystal's structure and ground state.", "r²SCAN+U can choose the wrong magnetic order, or give one to a crystal that really has none."], "values": {"band_gap_eV": 2.89, "gap_type": "indirect", "valence_top_at": "zone-boundary point k = (0.5, 0, 0)", "conduction_bottom_at": "Γ", "least_direct_gap_eV": 2.94, "least_direct_gap_at": "Γ", "sizes_of_the_largest_moments_within_atomic_spheres_μB": {"Mn": 3.31}}, "structure": {"cell": {"a": 4.806, "b": 8.964, "c": 7.993, "beta": 122.96}, "sites": [["Mn", "2a", 0, 0, 0], ["Mn", "2d", 0.5, 0, 0.5], ["As", "4e", 0.1825, 0.18, 0.7186], ["O", "4e", 0.1438, 0.1303, 0.2273], ["O", "4e", 0.1734, 0.6238, 0.9871], ["O", "4e", 0.2458, 0.1225, 0.9367], ["O", "4e", 0.4871, 0.6209, 0.7858]], "relaxed_in": "r²SCAN+U (U = 1.7 eV on Mn)", "starting_structure": "a measured one from the Crystallography Open Database"}, "ground_state": {"method": "r²SCAN+U", "program": "dft", "energy_above_hull_meV_per_atom": 0, "band_gap_eV": 1.38, "magnetic_order": "ferromagnetic"}, "notes_on_the_results": {"notes": ["Both edges belong to the majority spin."]}, "run_times": {"this_property": ["HSE06 single point with band energies (24 atoms, 24 k-points, bands at 3 k-points, spin-polarised): 83 s on 16 vCPUs (Intel Xeon)."]}}